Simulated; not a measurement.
{"formula": "TiSn7O16", "space_group": "Immm", "property": "Raman spectrum", "method": {"name": "harmonic modes at Γ, from force constants, Born charges and Raman tensors by perturbation theory in r²SCAN, with Placzek's formula for a powder's areas at 532 nm and 300 K, off resonance", "program": "The DFT code, with our own scripts for the modes, their symmetries and their areas", "known_error": "In our tests on 40 insulators, half of 110 measured Raman lines were met within 1.4%, and nine in ten within 7%; the line of largest area was the one that is measured strongest in 8 of 10 crystals (whose spectra we took from memory), and no efficiency was set against a measured one."}, "notes": ["Strongest means of largest area. Widths aren't calculated, and a narrow line may stand taller.", "Only a few kinds of bond are examined in naming a mode's motion, so it may also stretch others.", "The values leave out spin–orbit coupling.", "The remaining notes are on the crystal's structure and ground state.", "The gap in r²SCAN is typically 20 to 30% too narrow, by our tests."], "caution": "Some of these results are doubtful; see the notes after them.", "values": {"lines_allowed_by_symmetry": 33, "strongest_line_cm-1": 612, "strongest_line_percent_of_area": 30, "strongest_line_efficiency_1e-9_per_cm_per_sr": 67, "total_efficiency_1e-9_per_cm_per_sr": 230, "lines": [{"frequency_cm-1": 100, "symmetry": "B3g", "area_percent_of_strongest": "<1", "kinetic_energy_and_motion": "Sn 93%"}, {"frequency_cm-1": 101, "symmetry": "B2g", "area_percent_of_strongest": 1, "kinetic_energy_and_motion": "Sn 93%"}, {"frequency_cm-1": 123, "symmetry": "B1g", "area_percent_of_strongest": 1, "kinetic_energy_and_motion": "O 100%"}, {"frequency_cm-1": 136, "symmetry": "B2g", "area_percent_of_strongest": "<1", "kinetic_energy_and_motion": "Sn 94%"}, {"frequency_cm-1": 183, "symmetry": "B3g", "area_percent_of_strongest": 7, "kinetic_energy_and_motion": "Sn 96%"}, {"frequency_cm-1": 194, "symmetry": "B3g", "area_percent_of_strongest": "<1", "kinetic_energy_and_motion": "O 50%, Sn 50%"}, {"frequency_cm-1": 203, "symmetry": "B2g", "area_percent_of_strongest": "<1", "kinetic_energy_and_motion": "Sn 52%, O 48%"}, {"frequency_cm-1": 224, "symmetry": "Ag", "area_percent_of_strongest": 5, "kinetic_energy_and_motion": "Sn 91%"}, {"frequency_cm-1": 233, "symmetry": "Ag", "area_percent_of_strongest": 9, "kinetic_energy_and_motion": "Sn 91%"}, {"frequency_cm-1": 258, "symmetry": "B1g", "area_percent_of_strongest": "<1", "kinetic_energy_and_motion": "O 100%"}, {"frequency_cm-1": 263, "symmetry": "B1g", "area_percent_of_strongest": 1, "kinetic_energy_and_motion": "O 100%"}, {"frequency_cm-1": 283, "symmetry": "B2g", "area_percent_of_strongest": "<1", "kinetic_energy_and_motion": "O 96%"}, {"frequency_cm-1": 287, "symmetry": "B1g", "area_percent_of_strongest": 2, "kinetic_energy_and_motion": "O 100%"}, {"frequency_cm-1": 303, "symmetry": "Ag", "area_percent_of_strongest": 7, "kinetic_energy_and_motion": "Sn 96%"}, {"frequency_cm-1": 304, "symmetry": "B3g", "area_percent_of_strongest": 33, "kinetic_energy_and_motion": "Sn 50%, O 50%"}, {"frequency_cm-1": 323, "symmetry": "B2g", "area_percent_of_strongest": "<1", "kinetic_energy_and_motion": "O 54%, Sn 46%"}, {"frequency_cm-1": 384, "symmetry": "B1g", "area_percent_of_strongest": 1, "kinetic_energy_and_motion": "O 100%"}, {"frequency_cm-1": 438, "symmetry": "B3g", "area_percent_of_strongest": 65, "kinetic_energy_and_motion": "O 100%"}, {"frequency_cm-1": 471, "symmetry": "B2g", "area_percent_of_strongest": 16, "kinetic_energy_and_motion": "O 100%; stretches Sn–O"}, {"frequency_cm-1": 504, "symmetry": "Ag", "area_percent_of_strongest": 45, "kinetic_energy_and_motion": "O 93%; stretches Sn–O"}, {"frequency_cm-1": 518, "symmetry": "B3g", "area_percent_of_strongest": 2, "kinetic_energy_and_motion": "O 98%; stretches Sn–O"}, {"frequency_cm-1": 530, "symmetry": "Ag", "area_percent_of_strongest": 7, "kinetic_energy_and_motion": "O 92%; stretches Sn–O"}, {"frequency_cm-1": 536, "symmetry": "B2g", "area_percent_of_strongest": "<1", "kinetic_energy_and_motion": "O 98%; stretches Sn–O"}, {"frequency_cm-1": 552, "symmetry": "B3g", "area_percent_of_strongest": 4, "kinetic_energy_and_motion": "O 96%; stretches Sn–O"}, {"frequency_cm-1": 562, "symmetry": "B2g", "area_percent_of_strongest": "<1", "kinetic_energy_and_motion": "O 96%; stretches Sn–O"}, {"frequency_cm-1": 590, "symmetry": "B3g", "area_percent_of_strongest": "<1", "kinetic_energy_and_motion": "O 95%; stretches Sn–O"}, {"frequency_cm-1": 597, "symmetry": "B2g", "area_percent_of_strongest": "<1", "kinetic_energy_and_motion": "O 95%; stretches Sn–O"}, {"frequency_cm-1": 598, "symmetry": "Ag", "area_percent_of_strongest": 7, "kinetic_energy_and_motion": "O 98%; stretches Sn–O"}, {"frequency_cm-1": 612, "symmetry": "Ag", "area_percent_of_strongest": 100, "kinetic_energy_and_motion": "O 99%; stretches Sn–O"}, {"frequency_cm-1": 700, "symmetry": "Ag", "area_percent_of_strongest": 5, "kinetic_energy_and_motion": "O 98%; stretches Sn–O"}, {"frequency_cm-1": 734, "symmetry": "Ag", "area_percent_of_strongest": "<1", "kinetic_energy_and_motion": "O 99%; stretches Sn–O"}, {"frequency_cm-1": 741, "symmetry": "Ag", "area_percent_of_strongest": 3, "kinetic_energy_and_motion": "O 99%; stretches Sn–O"}, {"frequency_cm-1": 770, "symmetry": "Ag", "area_percent_of_strongest": 11, "kinetic_energy_and_motion": "O 100%; stretches Sn–O"}], "optical_modes_by_where_symmetry_allows_them": {"Raman": "11Ag + 5B1g + 9B2g + 8B3g", "infrared": "12B1u + 11B2u + 10B3u", "neither Raman nor infrared": "3Au"}, "mean_electronic_permittivity": 4.37}, "structure": {"cell": {"a": 6.7, "b": 6.708, "c": 12.692}, "sites": [["Ti", "2a", 0, 0, 0], ["Sn", "2c", 0.5, 0.5, 0], ["Sn", "4i", 0, 0, 0.2474], ["Sn", "4j", 0.5, 0, 0.1236], ["Sn", "4j", 0.5, 0, 0.3757], ["O", "4e", 0.2988, 0, 0], ["O", "4f", 0.1955, 0.5, 0], ["O", "8l", 0, 0.1904, 0.1189], ["O", "8l", 0, 0.1944, 0.374], ["O", "8m", 0.3058, 0, 0.2499]], "relaxed_in": "r²SCAN", "starting_structure": "an ordered model of a disordered alloy, made by putting other elements into a structure from the Materials Project or the Crystallography Open Database and relaxing it with the learned potential PET-OMat"}, "ground_state": {"method": "r²SCAN", "program": "dft", "energy_above_hull_meV_per_atom": 15, "magnetic_order": "none"}, "notes_on_the_results": {"notes": ["In the vibration at 612 cm⁻¹, with the largest move of an atom taken as 0.1 Å, the first-order changes of length include −0.03 to +0.10 Å for Ti–O (1.98 to 2.00 Å long, and changing most at 2.00) and −0.08 to +0.08 Å for Sn–O (2.04 to 2.08 Å long, and changing most at 2.08).", "With a least direct gap of only 2.33 eV in r²SCAN, the Raman strengths are rough, and in our test a gap of 1.2 eV gave ZnO the wrong strongest line. They grow fast as a gap narrows, so any error in the gap shows in them, and a laser of 2.33 eV that is near the real gap, or above it, gives other strengths, by resonance.", "A separate calculation of its harmonic spectrum, by frozen waves, found no imaginary mode at its own wavevectors."]}, "run_times": {"this_property": ["r²SCAN DFPT Γ-point phonons, permittivity and Born charges with their ground state (24 atoms, 72 k-points, further k-points of its own for the field's response): 95 s on 16 vCPUs (AMD EPYC).", "r²SCAN DFPT Raman tensors and χ⁽²⁾ with their ground state (24 atoms, 4×4×4 k-mesh, 5×5×5 k-mesh for the density and further k-points of its own for the field's response): 2.6 min on 16 vCPUs (AMD EPYC).", "Together these used 66 vCPU-minutes."]}}